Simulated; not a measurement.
{"formula": "La2Co3", "space_group": "Fdd2", "property": "orbital make-up of the electronic states", "method": {"name": "r²SCAN, with Löwdin's projections of the states", "program": "our DFT code", "known_error": "In our tests on 61 crystals, our DFT code and VASP agreed within 0.05 eV on a centre and 1 point on a share nine times in ten, but another choice of orbitals often changes a share by 10 to 60% of itself, and typically moves a centre by 0.1 eV, or by 0.3 for an early metal's d and 0.7 for a metal's p."}, "notes": ["Our DFT code projects the states on free atoms' orbitals, made orthogonal by Löwdin's method, and our own script averages over energy, so counts and shares are approximate.", "A shell's centre is the mean energy of the middle 80% of its filled states, over all its element's atoms, and its marks are the means around their 10% and 90% points. Its count includes its share of the bonds, so a formally empty shell has one too.", "Energies are from the Fermi level, and states are counted down to −12 eV, or −17 for La 5d. A shell may have gaps between its marks, so its centre is a mean and needn't be a level. Weight in a distant band can pull a mark far out, and the centre too.", "Densities of states are of both spins, and are converged to about 5%, except beside narrow peaks and in dips. Those at the Fermi level are averaged over about 0.1 eV, so beside a steep edge they take in its tail.", "The rest of the states lies in shells that aren't named, such as most elements' outer s, or in no orbital, as between the atoms. Most metals' empty p shells aren't projected on, so their neighbours' counts and shares take in part of that weight.", "The d shell of La is wide enough to take in part of the neighbours' states, so its weight in the filled states and at the Fermi level can be too high.", "The f shell of La is empty in the free atom, so its count is mixed in from other states, and its weight in the filled states and at the Fermi level depends much on the projection.", "The remaining notes are on the crystal's structure and ground state.", "r²SCAN puts the magnetic metals Cr, Fe and Co too low in energy beside many of their compounds, so one that has been made can seem unstable, most of all where that element is among its competing phases.", "r²SCAN can give a metal moments that are too large, or that the real one lacks, and can choose the wrong order."], "caution": "The crystal's structure or ground state is in some doubt; see the notes after the results.", "structure": {"cell": {"a": 10.235, "b": 14.105, "c": 5.594}, "sites": [["La", "16b", 0.0842, 0.2065, 0], ["Co", "8a", 0, 0, 0.274], ["Co", "16b", 0.0967, 0.1287, 0.4664]], "relaxed_in": "r²SCAN", "starting_structure": "a calculated one from the Alexandria database"}, "values": {"filled_shells": {"La 5d": {"electrons_per_atom": 2.4, "centre_eV": -2.07, "lower_mark_eV": -4.1, "upper_mark_eV": -0.4}, "La 4f": {"electrons_per_atom": 0.2, "centre_eV": -1.44, "lower_mark_eV": -3.0, "upper_mark_eV": -0.3}, "Co 3d": {"electrons_per_atom": 7.8, "centre_eV": -2.1, "lower_mark_eV": -3.6, "upper_mark_eV": -0.7}}, "states_at_the_fermi_level_per_eV_per_atom": 0.46, "mean_states_per_eV_per_atom_in_ranges_from_the_fermi_level": {"−1.5 to 0 eV": 1.24, "−0.3 to 0 eV": 0.94, "0 to 0.3 eV": 0.57, "0 to 1.5 eV": 1.11}, "shares_at_the_fermi_level_percent": {"La 5d": 42, "Co 3d": 36, "La 4f": 3, "the rest": 19}, "states_at_the_fermi_level_per_eV_per_atom_of_its_element": {"La 5d": 0.48, "La 4f": 0.035, "Co 3d": 0.28}}, "ground_state": {"method": "r²SCAN", "program": "our DFT code", "energy_above_hull_meV_per_atom": 112, "magnetic_order": "ferromagnetic"}, "notes_on_the_results": {"notes": ["Within 1.5 eV of the Fermi level the density of states, per eV and atom and averaged over about 0.1 eV, is highest (1.74) at −1.40 eV. Within 1.5 eV of the Fermi level it is lowest (0.40) at +0.05 eV.", "The remaining notes are on the crystal's structure and ground state.", "Another structure of this formula, a measured one (COD 1524411) in space group Cmce, lies 74 meV per atom below the crystal."]}, "run_times": {"this_property": ["Our DFT code, r²SCAN single point with density of states (10 atoms, 8×8×8 k-mesh, 14×14×14 k-mesh for the density of states, spin-polarised): 8.5 min on 16 vCPUs (Intel Xeon)."]}}